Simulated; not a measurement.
{"formula": "Cs2PuBr5Cl", "space_group": "I4mm", "property": "refractive index and optical absorption", "method": {"name": "r²SCAN+rVV10 by independent particles, moved to HSE06's gap, without excitons, local fields, phonons or spin–orbit coupling", "program": "dft", "known_error": "We have no test on magnets, and in our tests on 54 other crystals with direct gaps over 1.2 eV, it missed the refractive index measured below the gap by 3% on average."}, "notes": ["Spin–orbit coupling, which is left out, splits a partly filled f shell, and may change the gap and this spectrum markedly.", "The onsets share the error of HSE06's gap. We have no test on such magnets, and in our tests on four magnetic dioxides of actinides HSE06 missed the measured gap by 0.3 eV on average.", "The remaining notes are on the crystal's structure and ground state.", "A partly filled 5f shell has several states in r²SCAN, and a calculation can end in one that is up to 0.1 eV per atom above the lowest, with another gap and another ranking of the magnetic orders.", "r²SCAN puts the filled 5f levels of plutonium too high and the empty ones too low, so the real gap may be much wider than r²SCAN's, as it was by 1.5 to 2 eV in our tests of three dioxides.", "r²SCAN+rVV10 can choose the wrong magnetic order, or give one to a crystal that really has none."], "caution": "Some of these results are doubtful; see the notes after them.", "values": {"refractive_index_at_long_wavelengths": 1.87, "electronic_permittivity": 3.5, "refractive_index_at_589_nm": 1.96, "refractive_index_at_589_nm_by_polarisation": {"across c": 1.97, "along c": 1.95}, "birefringence_at_long_wavelengths": 0.021, "birefringence_at_589_nm": 0.03, "abbe_number": null, "onset_of_direct_absorption_at_1_per_μm_eV": 2.53, "onset_above_band_gap_eV": 0.12, "onset_of_direct_absorption_at_10_per_μm_eV": 3.42, "direct_absorption_at_589_nm_per_μm": 0, "efficiency_of_an_ideal_solar_cell_0.5_μm_thick_by_direct_absorption_percent": 11.1}, "structure": {"cell": {"a": 7.708, "c": 10.843}, "sites": [["Cs", "4b", 0, 0.5, 0], ["Pu", "2a", 0, 0, 0.2475], ["Br", "2a", 0, 0, 0.5015], ["Br", "8c", 0.2525, 0.2525, 0.2506], ["Cl", "2a", 0, 0, 0.009]], "relaxed_in": "r²SCAN+rVV10", "starting_structure": "a calculated one from the Alexandria database"}, "ground_state": {"method": "r²SCAN+rVV10", "program": "dft", "energy_above_hull_meV_per_atom": 18, "magnetic_order": "antiferromagnetic", "kind_of_order_is_decided_in_this_method": false}, "notes_on_the_results": {"notes": ["Every transition is moved up by 1.24 eV, which makes the least direct gap 2.46 eV, as in HSE06. The band gap in HSE06 is 2.40 eV, and without phonons nothing is absorbed between the two.", "The transition across r²SCAN+rVV10's least direct gap is forbidden or nearly so: its Kane energy 2|p|²/m is under 0.01 eV. No transition at that point up to 3.0 eV higher has a mean Kane energy of 1 eV.", "The polarisations' onsets lie close together: their spread, from where one reaches 1 per μm to where all do, is 0.08 eV.", "Up to 9 eV, the mean ε₂, smoothed by 0.1 eV, has 6 peaks, of which the lowest in energy and the most prominent are 0.57 at 2.7 eV, 1.4 at 4.7 eV, 2.8 at 6.1 eV and 2.3 at 7.9 eV.", "The mean index rises by 0.2143 from 656 to 486 nm, for an Abbe number of 4.5, which doesn't count, since the crystal absorbs at or near those wavelengths.", "Sunlight (AM1.5G) offers 7.5 mA/cm² above the band gap of 2.40 eV, of which a film 500 nm thick on a mirror, with no reflection at its front, absorbs 5.7 by direct transitions. With only the radiative loss of a perfect absorber with that gap, a film's efficiency would be 11.1%. That is as uncertain as the absorption near the edge.", "The shift exceeds the gap that it corrects, so the strength of the absorption near the edge is uncertain. Where that absorption is strong, the index is uncertain too, even at long wavelengths. In a magnet one shift for all transitions is crude, and those within an ion's own shell, which colour many such crystals, are missing. Its magnetic order, with its orbitals, has less symmetry than the given structure, and so adds to any difference between polarisations. Domains, or warmth, would average that part out. With Pu, spin–orbit coupling could lower the edge by anything from almost nothing to about 1.2 eV, and no value from this spectrum is corrected for that. If p, d or f levels of Pu form a band edge, spin–orbit coupling mixes them, which can brighten a weak or forbidden transition, though not one that parity forbids. r²SCAN+rVV10 misplaces the f levels of Pu, so the transitions from or to them are unreliable.", "The order of its spins splits polarisations that the given structure makes alike, so the spread of the onsets is unsure, and the birefringence may owe something to that order.", "The remaining notes are on the crystal's structure and ground state.", "The ground state's moments on plutonium are the spins alone, without the orbital moments that spin–orbit coupling brings. The real moments on plutonium, and their order, may be quite different, or they may vanish.", "The magnetic order is undecided, since the orders that were compared may have ended in different structures or states."]}, "run_times": {"this_property": ["HSE06 single point with band energies, 2 runs (18 atoms, 16 k-points, bands at 3 k-points, spin-polarised): 7.4 to 7.6 min each on 32 vCPUs (Intel Xeon).", "PBEsol+U single point, 2 runs (18 atoms, 4 k-points, spin-polarised): 25 to 26 s each on 4 vCPUs (Intel Xeon).", "PBEsol+U search for the lowest filling of the orbitals (18 atoms, 4 k-points, spin-polarised, light settings): 2.6 min on 4 vCPUs (Intel Xeon).", "r²SCAN+rVV10 single point with independent-particle optics, 2 runs (18 atoms, 64 k-points, spin-polarised): 6.9 min (1 k-point for the optics, 55 empty bands) and 22 min (133 empty bands, k·p interpolation between the k-points) on 16 vCPUs (Intel Xeon).", "Together these used 16 vCPU-hours."]}}